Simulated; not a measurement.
{"formula": "AgBiTe2", "space_group": "R-3m", "property": "point defect", "of": {"defect": "Te vacancy"}, "method": {"name": "r²SCAN+rVV10 supercell at one k-point, searched from several starting structures in PBEsol, corrected for its size, and set against HSE06's band edges", "program": "VASP 6.6.1, with our DFT code for the band edges and the permittivity, and pydefect 0.10.1 for the correction", "known_error": "Seven anion vacancies' levels were 0.6 eV from measured ones on average; formation energies were 0.5 eV off for Schottky and Frenkel pairs, nearly all in halides, and a like calculation of neutral oxygen vacancies was 0.8 eV off; those tests had no host whose gap r²SCAN closes."}, "notes": ["Only the nearest neighbours are listed, so longer bonds may be left out.", "The remaining notes are on the crystal's structure and ground state.", "r²SCAN+rVV10 puts Cu's and Ag's filled d levels too high, so such a compound's gap is typically 0.6 to 1.1 eV too narrow, and can close."], "caution": "Some of these results are doubtful; see the notes after them.", "values": {"stable_charges": null, "transition_levels": null, "formation_energy_with_fermi_level_at_valence_band_top_eV": null, "formation_energy_with_fermi_level_in_mid_gap_eV": null}, "structure": {"cell": {"a": 4.382, "c": 20.952}, "sites": [["Ag", "3a", 0, 0, 0], ["Bi", "3b", 0, 0, 0.5], ["Te", "6c", 0, 0, 0.2559]], "relaxed_in": "r²SCAN+rVV10", "starting_structure": "a calculated one from the Materials Project"}, "ground_state": {"method": "r²SCAN+rVV10", "program": "our DFT code", "energy_above_hull_meV_per_atom": 13, "magnetic_order": "none"}, "notes_on_the_results": {"notes": ["Charges from +2 to 0 were calculated, in a supercell of 48 atoms whose images lie 11.5 Å apart. There, at one mean-value k-point, away from Γ, VASP relaxed eight defect structures with PBEsol, and then, with r²SCAN+rVV10, the best at each charge that the defect held. A relaxation stops, often at its first step in the second functional, once it is predicted to gain under 4 meV more in the first or 8 meV in the second, and that gain is counted. One that runs out of steps may have up to 50 meV left. The size correction (after Kumagai and Oba) uses a static permittivity of 61 to 96 by axis. That permittivity may not be converged.", "At the supercell's k-point the perfect crystal's gap is only 0.15 eV in r²SCAN+rVV10, which is too narrow for this study to tell a defect's own levels from the bands'. The numbers below may rest on a band's state, or lack a localised one. So they are printed only as calculated, and, whatever is said below, none counts as a value.", "The band edges are HSE06's, by our DFT code, 0.3 eV apart. Aligned by the mean electrostatic potential, HSE06's valence-band top lies 0.19 eV below r²SCAN+rVV10's, and its conduction-band bottom 0.07 eV above r²SCAN+rVV10's, whose gap is 0.03 eV with the supercell's settings. Since its bands meet or nearly do, r²SCAN+rVV10's edges needn't be the same states as HSE06's, so whatever rests on them is rough. Spin–orbit coupling is left out, and may narrow that gap by up to about 1 eV. Unless it is said below, a deep level stays put while those edges move, so its depth changes by that edge's shift.", "The defect's levels aren't settled, since the perfect crystal itself gains by the distortion that the defect sets off.", "What follows is what came out all the same, and none of it is settled. Started from the distortion around one of the defect's states, the perfect supercell falls by 0.19 eV in PBEsol, and each state's energy may hold a gain of that kind. As the Fermi level rises through the gap, the defect's charge goes from +2 to 0. (+2/0) isn't settled: at a charge of +1, not every starting structure settled in the search for a distortion that traps its electron. Whatever that state's energy, the charges +2 and 0 cross 0.12 eV above the valence-band top and 0.16 eV below the conduction-band bottom. The charge of 0 may not be stable at all, since the state at a charge of +1 may lie lower.", "At a charge of +2, its 3 nearest Ag (at first 3.01 Å away) move about 0.1 Å outwards, and its 3 nearest Bi (at first 3.15 Å away) move by under 0.05 Å on average. At a charge of 0, one Ag atom nearby moves 1.3 Å towards the site, and then has 2 Ag at 2.79 to 2.94 Å, 3 Te at 2.96 to 3.25 Å and 2 Bi at 3.03 to 3.11 Å, while 2 other Ag atoms move 0.7 to 1.1 Å towards the site.", "Formation energy, not settled: 0.85 eV with the Fermi level in mid-gap (0.61 eV at the valence-band top and 0.85 eV at the conduction-band bottom), under the conditions of growth that favour the defect most, with a chemical potential, counted from the element at 0 K, of −0.24 eV for Te, in equilibrium with elemental Ag and solid Ag₂Te from the Materials Project. Under the conditions that favour it least, it costs 0.24 eV more. These energies put the crystal 13 meV per atom above its competing phases of other formulas, which is within the functional's error, so it is taken as level with them, which narrows the chemical potentials' range or fixes them.", "No run was made at a negative charge, since the search stops where PBEsol shows no level of the defect's own for more electrons, so such a state isn't ruled out. Not every starting structure settled in the search for a distortion that traps an electron at a charge of +2, so a lower state at a charge of +1 may have been missed.", "These further numbers aren't settled. A state at a charge of +1 isn't counted, since some of the charge is in a band. If it is counted, then by r²SCAN+rVV10's own states, at +2, +1 and 0, (+2/+1) lies 0.07 eV inside the conduction band. A carrier in a wide orbital is counted from its band edge there, and moves with it from r²SCAN to HSE06. The energy of so spread a hole depends on the cell. At its one k-point, the perfect crystal's highest filled level lies 0.11 eV below the valence-band top.", "The remaining notes are on the crystal's structure and ground state.", "Learned potentials relaxed some other structures of this formula and put them higher, and DFT didn't calculate them, so one may still be lower."]}, "run_times": {"this_property": ["Our DFT code, r²SCAN single point, 3 runs (4 atoms): from 5 s (108 k-points) to 11 s (2,048 k-points) on 4 vCPUs, summing to 22 s.", "Our DFT code, r²SCAN single point with band energies, 3 runs (4 atoms, 392 k-points): from 5 s (bands at 39 k-points) to 26 s (bands at 213 k-points) on 4 vCPUs, summing to 37 s.", "Our DFT code, HSE06 single point with band energies (4 atoms, 196 k-points, bands at 10 k-points): 2.3 min on 16 vCPUs (AMD EPYC).", "Our DFT code, HSE06 single point (4 atoms, 196 k-points): 26 s on 16 vCPUs (AMD EPYC).", "Our DFT code, r²SCAN single point with band energies (4 atoms, 196 k-points, bands at 4 k-points): 7 s on 4 vCPUs (AMD EPYC).", "Our DFT code, r²SCAN DFPT Γ-point phonons, permittivity and Born charges with their ground state (4 atoms, 196 k-points, 1,323-point k-mesh for the density and further k-points of its own for the field's response): 71 s on 16 vCPUs (AMD EPYC).", "pydefect, finite-size charge corrections, 7 runs: 2 to 4 s each on 4 vCPUs, summing to 17 s.", "Its runs, timed or not, include those on the perfect crystal, and any on an element, but not those behind its hull of competing phases."]}}